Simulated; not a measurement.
{"formula": "Pt2ZnAl2", "space_group": "P4/mbm", "property": "optical response and colour of a metal", "method": {"name": "r²SCAN", "program": "dft", "known_error": "In our tests on 21 metals, its reflectance near 633 nm missed the measured one by 4 percentage points in the median, but by 19 to 28 in copper, TiN and AuAl₂, and in an earlier test by 38 in VN."}, "notes": ["The spectrum is that of independent particles, without local fields or spin–orbit coupling. The free electrons' damping isn't calculated, but taken as 0.1 eV. The transitions between bands are smeared by 0.1 eV, and their lifetimes, which would smooth peaks and dips, are left out.", "A reflectance is a flat surface's at normal incidence, and the colour is that of its mirror reflection in daylight. They and ε are means over polarisations. The film is free-standing and has that mean ε, and the sunlight is AM1.5G. The sphere is far smaller than the wavelength, and a value for a range is a mean over photon energy.", "The lowest plasmon is taken as the first energy at which ε₁ rises through zero with an ε₂ under 2, or under 5 if that zero is sharp. The strongest peak of energy loss can lie far higher. Over 8 eV ε₁ often grazes zero, so the plasmon can be many eV wide, and another zero could have counted. Its energy hasn't been tested against measurement."], "caution": "The crystal's structure or ground state is in some doubt; see the notes after the results.", "values": {"unscreened_plasma_energy_of_free_electrons_eV": 5.71, "least_unscreened_plasma_energy_over_polarisations_eV": 5.02, "polarisation_of_plasmon_and_onset": "across c", "lowest_plasmon_eV": 17.76, "interband_onset_eV": null, "reflectance_percent": {"450 nm": 63, "550 nm": 60, "633 nm": 60, "650 nm": 60}, "permittivity_at_633_nm": {"ε1": -6.3, "ε2": 21}, "interband_ε2": {"0.5 eV": 49, "0.75 eV": 45, "1 eV": 29, "1.25 eV": 32, "1.5 eV": 28, "2 eV": 20, "3 eV": 11, "5 eV": 5.8}, "plasmonic_quality_−ε1/ε2_at_633_nm": 0.3, "colour_CIELAB": {"L*": 82, "a*": 0, "b*": -2, "C*": 2}, "sunlight_absorbed_by_an_opaque_piece_percent": 36, "daylight_through_a_10_nm_film_percent": 21, "width_of_hyperbolic_range_eV": 0.0, "absorption_of_a_small_sphere_in_water_um2_per_um3": {"400 to 700 nm": 13, "700 to 1350 nm": 5.4}, "mean_interband_ε2_from_800_to_2500_nm": 36}, "structure": {"cell": {"a": 7.202, "c": 2.946}, "sites": [["Pt", "4g", 0.1521, 0.6521, 0], ["Zn", "2a", 0, 0, 0], ["Al", "4h", 0.3549, 0.8549, 0.5]], "relaxed_in": "r²SCAN", "starting_structure": "a calculated one from the Alexandria database"}, "ground_state": {"method": "r²SCAN", "program": "dft", "energy_above_hull_meV_per_atom": 113, "magnetic_order": "none"}, "notes_on_the_results": {"notes": ["The free electrons' plasma energy is 5.71 eV (6.0 across c and 5.0 along c). The plasmon is given for light polarised across c, where the crystal conducts best. That polarisation's ε₁ first rises through zero at 4.86 eV, but with an ε₂ of 4.3 that is too damped to count as a plasmon. With such a loss a zero counts only if its width is under a fifth of its energy, and this one's width is 2.25 eV. The lowest zero that is sharp, or has little loss, is the plasmon at 17.76 eV.", "Up to 8 eV, the mean ε₂ of the transitions between bands has local peaks of 54 at 0.6 eV and 6.5 at 5.5 eV. For light polarised across c, the ε₂ of the transitions between bands is already over 1 at 0.3 eV, the lowest energy that is looked at, so no onset is given. A clear window, in which it stays under 1 just above the plasmon, is looked for only where the plasmon lies under 5 eV.", "At 633 nm, by axis, ε is −14 + 24i across c and 8.9 + 14i along c. Depending on the polarisation, it reflects 69% across c and 43% along c, a contrast of 26 points.", "Between 0.5 and 5 eV, a small sphere of it in water absorbs with its most prominent peak at 4.44 eV, where its cross-section for each volume is 85 μm² per μm³ and ε is −2.3 + 4.3i for the polarisation that absorbs most. The sphere's plasmon needs ε₁ near −3.5 and a small ε₂.", "From 1.41 eV to 2.89 eV, ε₁ is negative for one polarisation and positive for another, and that is the widest of several such stretches. But to count as hyperbolic it has to be larger in size than ε₂ in both, and no such range is 0.05 eV wide. Within that stretch it comes nearest at 1.81 eV, where ε is −16 + 28i across c and 6.8 + 11i along c.", "The remaining notes are on the crystal's structure and ground state.", "Another structure of this formula, one from Alexandria in space group P-3m1, lies 93 meV per atom below the crystal."]}, "run_times": {"this_property": ["r²SCAN single point with independent-particle optics (10 atoms, 400 k-points, 200-point k-mesh for the optics, 123 bands, k·p interpolation between the k-points): 79 s on 4 vCPUs (Intel Xeon)."]}}